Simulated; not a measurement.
{"formula": "Ca4Al6O12Te", "space_group": "I-43m", "property": "quasiparticle band gap", "method": {"name": "G₀W₀ from r²SCAN, without phonons or spin–orbit coupling, but for the values that name the coupling", "program": "dft", "known_error": "In our tests on 25 oxides such as SnO₂, CaO and LaAlO₃, G₀W₀ from r²SCAN missed 12 measured band gaps by 0.4 eV on average, either way, and lay 0.3 above 13 edges of absorption."}, "notes": ["For the gap with spin–orbit coupling, each band edge is moved as the coupling moves it in r²SCAN.", "Excitons absorb light below this gap: by some tens of meV in a covalent semiconductor, by up to several tenths of an eV in an oxide, and by 1 to 4 eV where molecular ions or separate groups, such as NO₂⁻ or VO₄³⁻, hold them.", "The DFT code gives the quasiparticle levels, and our own scripts extrapolate them in plane waves and k-points and interpolate them onto a denser mesh of k-points."], "caution": "Some of these results are doubtful; see the notes after them.", "structure": {"cell": {"a": 9.161}, "sites": [["Ca", "8c", 0.1968, 0.1968, 0.1968], ["Al", "12d", 0.25, 0.5, 0], ["O", "24g", 0.1504, 0.1504, 0.4371], ["Te", "2a", 0, 0, 0]], "relaxed_in": "r²SCAN", "starting_structure": "a calculated one from the Materials Project"}, "values": {"band_gap_eV": 5.49, "gap_type": "direct, or nearly so", "valence_top_at": "Γ", "conduction_bottom_at": "Γ", "least_direct_gap_eV": 5.49, "numerical_error_eV": 0.06, "quasiparticle_weight_at_valence_top": 0.81, "quasiparticle_weight_at_conduction_bottom": 0.85, "gap_between_the_same_states_in_r²SCAN_eV": 3.67, "gap_between_the_same_states_with_bare_exchange_eV": 9.8, "band_gap_with_spin_orbit_eV": 5.3, "least_direct_gap_with_spin_orbit_eV": 5.3}, "ground_state": {"method": "r²SCAN", "program": "dft", "energy_above_hull_meV_per_atom": 0, "band_gap_eV": 3.67, "band_gap_with_spin_orbit_eV": 3.48, "magnetic_order": "none"}, "notes_on_the_results": {"notes": ["Other k-points, in another valley or along a flat band, lie so near an edge in energy that whether the gap is direct is too close to tell. Taken at face value, the valence band is about as high at N as at Γ.", "On 16 k-points, with the screening and the empty bands cut off at 100 eV, G₀W₀'s gap is an unconverged 5.39 eV. Extrapolating the mesh, from 8 and 16 points, changes that by −0.02 eV. Extrapolating the basis, by runs with harder PAW files and cutoffs of up to 260 eV on a coarser mesh, and by a remainder that is fitted to higher cutoffs in small cells, changes it by +0.12 eV. The numerical error is about ±0.06 eV, mostly from the basis."]}, "run_times": {"this_property": ["G₀W₀@r²SCAN quasiparticle energies with their ground state, 5 runs (23 atoms): from 13 s (1 k-point, 946 bands, 100 eV screening cutoff) to 84 s (16 k-points, 946 bands, 100 eV screening cutoff) on 4 vCPUs (AMD EPYC), summing to 3.6 min.", "G₀W₀@r²SCAN quasiparticle energies with their ground state (23 atoms, 1 k-point, 3,756 bands, 260 eV screening cutoff): 86 s on 16 vCPUs (AMD EPYC).", "r²SCAN single point with band energies (23 atoms, 3×3×3 k-mesh, bands at 1 k-point): 11 s on 4 vCPUs (AMD EPYC).", "r²SCAN+SOC single point with band energies (23 atoms, 3×3×3 k-mesh, with a search for the band edges over many further k-points): 20 s on 16 vCPUs (AMD EPYC).", "Together these used 44 vCPU-minutes."]}}